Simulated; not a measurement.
{"formula": "La3CoAg2", "space_group": "Cmmm", "property": "vacancy", "of": {"defect": "La vacancy", "charge": 0}, "method": {"name": "r²SCAN supercell, relaxed in a fixed cell", "program": "dft", "known_error": "In 25 pure metals the vacancy's energy was 0.3 eV from the measured one on average and up to 1.1 eV off; no alloy or metallic compound was checked, and of magnetic compounds only two oxides, whose O vacancies were 0.3 and 0.9 eV too high."}, "notes": ["An element's sites are numbered in the order in which the structure lists them.", "The remaining notes are on the crystal's structure and ground state.", "r²SCAN puts the magnetic metals Cr, Fe and Co too low in energy beside many of their compounds, so one that has been made can seem unstable, most of all where that element is among its competing phases."], "structure": {"cell": {"a": 5.164, "b": 16.027, "c": 3.864}, "sites": [["La", "2a", 0, 0, 0], ["La", "4j", 0, 0.3648, 0.5], ["Co", "2b", 0.5, 0, 0], ["Ag", "4i", 0, 0.2047, 0]], "relaxed_in": "r²SCAN", "starting_structure": "a calculated one from the Alexandria database"}, "values": {"formation_energy_with_its_atom_put_in_its_element_eV": null, "element_as": null, "change_of_net_moment_muB": null}, "ground_state": {"method": "r²SCAN", "program": "dft", "energy_above_hull_meV_per_atom": 66, "magnetic_order": "none"}, "notes_on_the_results": {"notes": ["Its energy isn't settled. Of the 30 atoms over 5.2 Å away, it moves 6 by more than the 0.5 Å that is allowed. The largest such move is Co's 0.54 Å, so the supercell may be too small for it, or the crystal unstable. The crystal itself has a lower form, into which the defect lets it relax. With the atom put back, the supercell of 48 atoms relaxes to 31 meV per atom under the crystal, or 1.47 eV in all. There Co has moved furthest, by 0.53 Å, and to within 0.1 Å the space group is Cmmm. In a supercell of 48 atoms that repeats every 9.3 Å, the calculation gave 2.72 eV for the vacancy on La2, against double hcp La (space group P6_3/mmc). The vacancy is set against the supercell relaxed without it, which lies 1.47 eV under the undistorted crystal. A lone vacancy's energy in this crystal may be very different, so nothing here counts as a value. A learned potential (PET-OMat) gave DFT its first guess."]}, "run_times": {"this_property": ["The learned potential PET-OMat, relaxations of a supercell with a vacancy (47 atoms, 2 defect positions): 45 s on 16 vCPUs (AMD EPYC).", "r²SCAN relaxation in a fixed cell, 7 runs (16 k-points): from 63 s (47 atoms, 7 steps) to 3.6 min (47 atoms, spin-polarised, 4 steps) on 16 vCPUs, summing to 11 min.", "r²SCAN single point, 14 runs: from 58 s (47 atoms, 16 k-points) to 9.5 min (47 atoms, 16 k-points, spin-polarised) on 16 vCPUs, summing to 49 min.", "r²SCAN single point, 2 runs (6 atoms): 12 s (128 k-points) and 46 s (960 k-points) on 4 vCPUs (Intel Xeon).", "Together these used 16 vCPU-hours.", "Its runs, timed or not, include those on the perfect crystal, but not any shared ones behind its element's energy."]}}